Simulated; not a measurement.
{"film": "amorphous In–Ga–Zn oxide (In:Ga:Zn = 1:3:6)", "defect": "one added H", "series": "Added H atoms in amorphous In–Ga–Zn oxide (In:Ga:Zn = 1:3:6), from site to site", "method": "Plane-wave PAW DFT in our DFT code, at the one k-point (¼, ¼, ¼) and at the film's own fixed lattice. r²SCAN found the structures, with the middle of a smooth cutoff at 330 eV in the searches and then at 540 eV. HSE06, DD-PBE0 and HISS are single points at those structures, at 510 eV. DD-PBE0 has 1/ε∞ = 0.288 of exact exchange, by the film's calculated ε∞, and HISS is a double range-separated hybrid. An even number of electrons was relaxed without spin, and then tested for a lower magnetic state in r²SCAN, but in the hybrids only at saddles with a narrow gap. \"HSE06, relaxed\" is no single point, but has each structure converged again in HSE06. At each charge DFT relaxed starting structures about the site, and for a full shell that stayed there a learned potential proposed more. The lowest form at the site was taken, which needn't be the lowest in the cell. Where hops were searched, it then settled, step by step, into any lower minimum that it reaches with its electrons kept, either over less than 0.2 eV or, if that minimum is no hop away, by a way no higher than its lowest hop. Values are for the settled form unless they say otherwise. H was searched throughout one sphere, of radius 3.5 Å about an O, so its forms lie at different places. At +1 it's a hydroxyl. At −1 it was searched as H⁻ on metal, and separately as a hydroxyl beside two electrons that metals trap within 4.2 Å of the H, and a level takes the lower of those in each method unless it says otherwise. That second search mostly began by drawing two metals together as the O between them made way. It had no learned potential, hops or settling, so how fast its form arises is unknown, and charge 0 wasn't started from it. A formation energy has the Fermi level at the conduction edge, counts O from ½O₂ and H from ½H₂ at rest, and has Kumagai and Oba's correction for a charge's images. A level (q/q′) is the Fermi level at which those charges tie. Levels are counted from the same method's conduction edge in the perfect cell, with its atoms at rest, so a negative one is in the gap and a positive one in the band. That edge is at Γ, from a 2×2×2 mesh. Electrons that spread over more than a quarter of the atoms are the band's, and give no value. Atoms' shares and charges, lengths and harmonic wavenumbers are r²SCAN's. A free energy adds the ideal gas and three modes for each atom that comes or goes, and no other change in the film's vibrations or edges. To see whether the glass itself had relaxed, each full shell's form was undone, with any missing O put back in the best of up to 25 holes. A form one hop away wasn't, and may include such a gain. It's the end of one of the lowest few hops, and others may end lower. In, Ga and Zn count as bonded to O within 2.65, 2.35 and 2.5 Å, and to H within 2.45, 2.2 and 2.25. A bond to O is broken or made if it passes that by 0.15 Å on both sides. Coordinates are in Å from the O, the vacant site, the H or the middle of two H.", "film's_making": "The film is modelled by 8 cubic, periodic and stoichiometric cells of 154 atoms, with no surface and no hydrogen of their own. A learned potential cooled each from a melt, at 10 K/ps from 1,900 to 700 K, at no pressure. r²SCAN relaxed the cells to zero pressure, though a cube keeps a shear stress of about 1 GPa, and aged them: it put a vacancy (neutral, and +2) or a proton at each O, or a hydride beside each metal atom, relaxed, undid that and relaxed again, and kept any form that was over 0.04 eV lower with no O–O or metal–metal bond. A wider search can still find lower ones. A sputtered or ALD film isn't made so, and its structure may differ.", "known_errors": "At 34 sites r²SCAN's search was repeated with twice the effort and another seed. Of their 60 forms, 49 kept their energy within 0.05 eV. Seven came out lower, by up to 0.4 eV (about 30% of r²SCAN's gap), and four higher, by up to 0.75. Forms in five compositions were relaxed again in cells eight times as large, in r²SCAN at the lower cutoff and with no new search. Some bare vacancies then gave their electrons to the band, and fell by 0.4 to 1.5 eV (30% of r²SCAN's gap or more), so the small cell can hold forms that a film wouldn't. They were all three neutral ones whose filled level lay within 0.3 eV of the conduction edge, three of 13 from there to 0.7, and seven of nine at +1 within 0.6, but none of 13 deeper forms. With electrons kept at the defect, 39 levels moved by 0.05 eV (root mean square; 4% of that gap), and 81 formation energies by 0.06, but 20 others, in which more than five atoms move over 0.5 Å, by 0.18 (15%). At the same structures, 16 r²SCAN levels differed in VASP by 0.04 eV, and 40 formation energies by 0.07 (root mean squares; 3 and 5% of the gap). From each method's conduction edge, 29 levels lay on average 0.57 eV higher in r²SCAN than in the RPA with G₀W₀'s edge, and 0.40 higher in HSE06 (19 and 14% of G₀W₀'s gap). DD-PBE0's and HISS's differed from the RPA's by 2 and 5% of it (root mean squares), though their gaps are 17% wider. Those tests were made before the hydroxyl was searched at −1. With about twice the starts its energy stayed within 0.05 eV at 17 of 24 sites, fell at six, by up to 0.3 eV (about 25% of r²SCAN's gap), and rose at one, by 0.4. A site then also starts from the whole cell's other minima, which lowered about one in eight, by a median of 0.3 eV and up to 1.2. Others may be missed by as much. In cells eight times as large, 20 forms with two electrons trapped beside one H were relaxed again too. Five of the nine whose filled level lay over r²SCAN's conduction edge or within 0.3 eV of it gave them to the band, but none of 11 deeper ones. With their electrons kept, their levels moved by 0.05 eV (root mean square; 3% of r²SCAN's gap). With the hydroxyl, 13 r²SCAN levels differed in VASP by 0.02 eV (2% of the gap), and 11 lay on average 0.57 eV over the RPA's, HSE06's 0.36 over, DD-PBE0's 0.04 under and HISS's 0.06 over (19, 12, 1 and 2% of G₀W₀'s gap). The correction for images puts its whole charge at the H, which by a model of two point charges lowers its level by about 0.02 eV.", "lab_check": "We found no measured thermodynamic level or formation energy of this defect in an amorphous film, so those and their trends with composition are unchecked. r²SCAN and HSE06 make H a shallow donor in crystalline ZnO, In₂O₃ and β-Ga₂O₃, as H or muonium is observed to be, while DD-PBE0 and HISS put its (+1/−1) level 0.3 eV under β-Ga₂O₃'s conduction edge. In dense amorphous InGaZnO₄ each method makes the lowest H⁺ stabler than the lowest H⁻ up to the conduction edge, in all eight cells, and in HSE06 no neutral atom was stable at any of 58 sites, as measured carriers and muons imply. A hydroxyl beside two trapped electrons, which was searched after that check, is stabler than the cell's lowest H⁺ at the edge in one of them in DD-PBE0 and HISS, and in none in r²SCAN or HSE06. With no bar set, H⁻'s filled level there (at the 50 or so sites where it stood out from the valence band) was on average 27% shallower in HSE06 than a measured state that grows with H but may be OH's, and 3 to 6% deeper in HISS and DD-PBE0. Five of hydrogen's harmonic wavenumbers in crystalline ZnO and In₂O₃ were 5.3% from measured ones in r²SCAN (root mean square, with the stretches' anharmonicity taken out), which just misses our bar of 5%. HSE06's gap of amorphous InGaZnO₄ is 21% under measured ones, and DD-PBE0's and HISS's are 8 to 9% over.", "cell": {"atoms": "In7 Ga21 Zn42 O84", "side_Å": 12.59, "film's_density_g/cm³": 5.44}, "site": "cell 7, site 73, an O that was chosen at random, apart from its cell's others", "cell's_gap_eV": {"r²SCAN": 1.67, "HSE06": 2.87, "DD-PBE0": 3.94, "HISS": 3.77, "HSE06, relaxed": 2.91}, "calculated_static_permittivity_in_the_correction": 11.7, "charges": [{"charge": "+1", "starting_structures": "53, of which 10 went to another place or bonding", "hydrogen_is": "a hydroxyl", "hydrogen": [{"nearest_O_Å": 0.993, "next_O_Å": 1.68, "between_those_O_Å": 2.64, "nearest_O's_metals": "Zn at 1.96 Å (4 O), In at 2.03 Å (4 O)", "Bader_charge_e": 0.64}], "from_the_chosen_site_Å": 3.07, "film's_change": {"furthest_move": "Zn by 1.57 Å", "move_over_0.5_Å": "2 Zn and 1 O", "bonds_broken": "3 Zn–O", "bonds_made": "3 Zn–O"}, "atoms_within_3.5_Å_xyz": "H 0.00 0.00 0.00; O -0.24 0.96 -0.11; O 0.66 -1.42 0.60; Zn 0.73 2.13 1.12; Ga 1.50 -0.81 2.13; In -1.54 1.87 -1.38; O 2.22 0.89 1.73; Zn -0.73 -2.80 0.84; Zn -0.46 -1.92 -2.34; Zn 1.68 -2.86 -0.28; O 2.95 0.23 -1.54; O -1.51 -2.81 -0.99; Ga 3.23 1.21 0.04; O 2.04 2.84 -0.21", "H's_wavenumbers_cm⁻¹": [3130, 1113, 702], "formation_energy_eV": {"r²SCAN": -0.54, "HSE06": -0.31, "DD-PBE0": 0.13, "HISS": 0.02, "HSE06, relaxed": -0.29}, "of_which_the_images'_correction_in_r²SCAN_eV": 0.1, "to_add_for_a_free_energy_eV": {"for its H, against 0.05 bar of H₂": {"100 °C": 0.42}}}, {"charge": "0", "searched_without": "any start from the hydroxyl beside trapped electrons, which with one electron may be a form too, and the lowest", "starting_structures": "2, of which 1 gave electrons to the conduction band", "hydrogen_is": "H on metal", "hydrogen": [{"nearest_O_Å": 2.307, "its_metals": "Zn at 1.70 Å (4 O), In at 2.30 Å (4 O)", "Bader_charge_e": -0.2}], "from_the_chosen_site_Å": 2.36, "film's_change": {"furthest_move": "O by 0.24 Å"}, "formation_energy_eV": {"r²SCAN": 2.01, "HSE06": 2.35, "DD-PBE0": 2.39, "HISS": 2.5}}, {"charge": "−1", "searched_as": "H⁻ on metal", "starting_structures": "45, of which 7 went to another place or bonding", "hydrogen_is": "H on metal", "hydrogen": [{"nearest_O_Å": 2.416, "its_metals": "Ga at 1.58 Å (3 O), Ga at 1.96 Å (4 O)", "Bader_charge_e": -0.46}], "from_the_chosen_site_Å": 4.47, "film's_change": {"furthest_move": "Zn by 1.39 Å", "move_over_0.5_Å": "4 Zn and 3 O", "bonds_broken": "1 Ga–O and 3 Zn–O", "bonds_made": "2 Zn–O"}, "atoms_within_3.5_Å_xyz": "H 0.00 0.00 0.00; Ga 0.98 -0.36 -1.19; Ga -1.67 -1.01 0.11; O -1.81 0.06 1.60; O 2.28 0.88 -0.76; O -0.65 -2.52 -0.04; O -2.27 -0.10 -1.48; O 0.37 -0.05 -2.89; Ga -0.48 -0.13 2.89; O 1.67 -2.08 -1.27; O 0.72 1.29 2.58; In 2.33 1.43 1.22; O -0.98 2.95 1.08; Zn 0.75 -3.00 1.20; O 0.28 -1.83 2.94", "H's_wavenumbers_cm⁻¹": [1853, 938, 585], "formation_energy_eV": {"r²SCAN": 1.0, "HSE06": 0.83, "DD-PBE0": 0.42, "HISS": 0.65, "HSE06, relaxed": 0.81}, "of_which_the_images'_correction_in_r²SCAN_eV": 0.1}, {"charge": "−1", "searched_as": "a hydroxyl beside two trapped electrons", "starting_structures": "89, of which 13 gave electrons to the conduction band, 11 went to another place or bonding and 2 trapped their charge elsewhere in the film", "hydrogen_is": "a hydroxyl", "hydrogen": [{"nearest_O_Å": 0.988, "next_O_Å": 1.68, "between_those_O_Å": 2.65, "nearest_O's_metals": "Zn at 1.94 Å (5 O), In at 2.19 Å (4 O), Ga at 2.32 Å (5 O)", "Bader_charge_e": 0.62}], "trapped_electrons": {"of_the_highest_filled_level": "In with 4 O has 24% (and gains 0.67 e), Zn with 3 O has 21% (and gains 0.43 e)", "closest_of_those_metals": "In–Zn at 2.59 Å, against 3.21 in the perfect film"}, "from_the_chosen_site_Å": 2.15, "film's_change": {"furthest_move": "O by 2.20 Å", "move_over_0.5_Å": "4 O, 2 Zn and 1 In", "bonds_broken": "4 Zn–O", "bonds_made": "2 Zn–O"}, "atoms_within_3.5_Å_xyz": "H 0.00 0.00 0.00; O 0.58 0.33 -0.73; O -1.34 -0.41 0.94; Zn -0.76 -1.81 -1.33; O 0.71 -2.33 -0.20; Zn 2.15 -0.80 -0.86; Ga -2.12 1.26 0.91; In 1.09 2.41 -0.30; O -1.74 -0.32 -2.13; O -0.87 2.58 0.62; Ga -0.27 0.63 -2.87; Ga -1.26 -1.46 2.41; Zn 1.52 -2.27 1.54; O 2.85 -0.76 1.10; O 0.50 2.24 -2.43; O 0.55 -1.05 -3.24", "H's_wavenumbers_cm⁻¹": [3217, 1106, 964], "trapped_electrons'_Kohn–Sham_level_eV": {"r²SCAN": -0.56, "HSE06": -1.25, "DD-PBE0": -2.21, "HISS": -1.79, "HSE06, relaxed": -1.27}, "formation_energy_eV": {"r²SCAN": 0.13, "HSE06": -0.08, "DD-PBE0": -0.51, "HISS": -0.3, "HSE06, relaxed": -0.1}, "of_which_the_images'_correction_in_r²SCAN_eV": 0.13, "relaxed_at_+1,_in_r²SCAN_at_the_lower_cutoff": {"over_the_form_given_at_+1_eV": 0.0, "film's_furthest_atom_from_its_first_place_Å": 1.57}}], "level_(+1/−1)_from_the_conduction_edge_eV": {"r²SCAN": 0.34, "HSE06": 0.12, "DD-PBE0": -0.32, "HISS": -0.16, "HSE06, relaxed": 0.1}, "that_level_with_each_form_at_−1_eV": {"searched as H⁻ on metal": {"r²SCAN": 0.77, "HSE06": 0.57, "DD-PBE0": 0.15, "HISS": 0.32, "HSE06, relaxed": 0.55}, "searched as a hydroxyl beside two trapped electrons": {"r²SCAN": 0.34, "HSE06": 0.12, "DD-PBE0": -0.32, "HISS": -0.16, "HSE06, relaxed": 0.1}}, "stable_charge_at_the_conduction_edge,_before_any_hop": {"r²SCAN": "+1", "HSE06": "+1", "DD-PBE0": "−1", "HISS": "−1", "HSE06, relaxed": "+1"}, "those_methods_agree_on_it": false, "notes": ["At charge 0, relaxing in HSE06 led to another structure, with a move of 0.6 Å, so that has no value.", "In the first form at −1, it settled outside the places or the bonding that were searched, and the values are for where it went.", "In the second form at −1, the film doesn't go back once the defect is undone, but in r²SCAN stays 1.16 eV over where it began."], "note_on_the_runs": "A run of rough relaxations has up to four, with the time of all and the steps of the longest.", "run_times": ["rough r²SCAN relaxations of a search, in our DFT code, 32 runs (154 to 155 atoms): 41 to 450 s each on 8 vCPUs (AMD EPYC).", "relaxations with a learned potential, and not DFT, 2 runs (155 atoms): 6 s each on one shared H100.", "r²SCAN relaxation and single point, in our DFT code, 6 runs (154 to 155 atoms): 179 to 386 s each on 8 vCPUs (AMD EPYC, Intel Xeon).", "single points in HSE06, DD-PBE0, HISS, with the search for lower states, in our DFT code, 4 runs (154 to 155 atoms): 36 to 86 s each on one H200.", "HSE06 relaxation and single point, in our DFT code, 4 runs (154 to 155 atoms): 18 to 41 s each on one H200.", "r²SCAN force constants by finite differences, in our DFT code, 3 runs (155 atoms): 213 to 470 s each on 8 vCPUs (AMD EPYC).", "the molecule H₂ in each method, in our DFT code (2 atoms): 46 s on one H200.", "rough r²SCAN relaxations of a search, in our DFT code, 25 runs (154 to 155 atoms): 188 to 3,087 s each on 4 vCPUs (AMD EPYC, Intel Xeon).", "single points in HSE06, DD-PBE0, HISS, with the search for lower states, in our DFT code (155 atoms): 1,480 s on 16 vCPUs (Intel Xeon).", "HSE06 relaxation and single point, in our DFT code (155 atoms): 935 s on 16 vCPUs (Intel Xeon).", "r²SCAN relaxation and single point, in our DFT code (154 atoms): 21 s on one H200.", "single points in r²SCAN, HSE06, DD-PBE0, HISS, with the search for lower states, in our DFT code (154 atoms): 91 s on one H200.", "single points in HSE06, with the search for lower states, in our DFT code (154 atoms): 38 s on one H200."]}